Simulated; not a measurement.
{"formula": "Ag6Au3Sn", "space_group": "P2_1/m", "property": "Bader charges", "method": {"name": "r²SCAN, with Bader's analysis of the density", "program": "our DFT code", "known_error": "In our tests on over 100 crystals, our DFT code's and VASP's mean charges of an element differed by 0.01 e in the median, and by about 0.3 e at most, in perchlorates, where our DFT code's match a calculation with all the electrons."}, "notes": ["Sites are numbered by element in the order of the structure's list, and are given only where an element's atoms differ by 0.05 e or more.", "A Bader charge is not an oxidation state: in a salt it's usually smaller, and in an alloy it also counts how the atoms share the space.", "Our own script averages the atoms' charges, and gives any maximum of the density on a bond between two like atoms of a non-metal or metalloid to those atoms.", "Electrons between the atoms, as in an electride, count as an atom's unless the density has a maximum there.", "The values leave out spin–orbit coupling."], "values": {"mean_charges_e": {"Ag": 0.09, "Au": -0.26, "Sn": 0.24}, "charges_of_unlike_sites_e": {"Ag1": 0.07, "Ag2": 0.12, "Ag3": 0.09, "Ag4": 0.19, "Ag5": 0.01, "Ag6": 0.07, "Au1": -0.24, "Au2": -0.3, "Au3": -0.24}, "mean_basin_volumes_Å3": {"Ag": 16.8, "Au": 19.5, "Sn": 20.7}}, "structure": {"cell": {"a": 9.282, "b": 4.172, "c": 9.305, "beta": 90.11}, "sites": [["Ag", "2e", 0.0029, 0.25, 0.259], ["Ag", "2e", 0.2013, 0.25, 0.6417], ["Ag", "2e", 0.404, 0.25, 0.0505], ["Ag", "2e", 0.5989, 0.25, 0.4524], ["Ag", "2e", 0.6924, 0.25, 0.1584], ["Ag", "2e", 0.7946, 0.25, 0.8464], ["Au", "2e", 0.3037, 0.25, 0.3501], ["Au", "2e", 0.5001, 0.25, 0.7483], ["Au", "2e", 0.8973, 0.25, 0.5494], ["Sn", "2e", 0.1115, 0.25, 0.9413]], "relaxed_in": "r²SCAN", "starting_structure": "a calculated one from the Alexandria database"}, "ground_state": {"method": "r²SCAN", "program": "our DFT code", "energy_above_hull_meV_per_atom": 50, "magnetic_order": "none"}, "run_times": {"this_property": ["Our DFT code, r²SCAN single point with Bader charges (20 atoms, 252 k-points): 58 s on 16 vCPUs (Intel Xeon)."]}}